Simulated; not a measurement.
{"formula": "NiRuIn2", "space_group": "P4/mmm", "property": "Mössbauer parameters", "of": {"nucleus": "99Ru"}, "method": {"name": "r²SCAN", "program": "dft", "known_error": "In our tests its isomer shifts missed 11 measured ones by 0.06 mm/s on average, of a range of 1.9."}, "notes": ["The parameters are for atoms at rest. Velocities are for the γ ray of 89.4 keV. The coupling is eQVzz, for the excited level's tabulated quadrupole moment Q of +231 mb (Stone, IAEA, INDC(NDS)-0833, 2021).", "The isomer shift is against Ru metal, from the density at the nucleus by a straight line that is fitted to the measured shifts of 11 sites. Four of those are complex ions, which we calculated in salts of our own choice. We haven't compared this nucleus's calculated couplings with measured ones.", "Spin–orbit coupling is left out, which can move the gradients at and beside In. In our tests it moved some heavy elements' by next to nothing, and Bi's in Bi₂Se₃ by over half."], "values": {"sites": {"Ru": {"isomer_shift_mm_per_s": -0.78, "quadrupole_coupling_mm_per_s": 0.02, "Vzz_1e21_V_per_m2": 0.23, "asymmetry": 0, "Vzz_axis": "along c"}}}, "structure": {"cell": {"a": 4.43, "c": 3.231}, "sites": [["Ni", "1a", 0, 0, 0], ["Ru", "1c", 0.5, 0.5, 0], ["In", "2e", 0, 0.5, 0.5]], "relaxed_in": "r²SCAN", "starting_structure": "a calculated one from the Alexandria database"}, "ground_state": {"method": "r²SCAN", "program": "dft", "energy_above_hull_meV_per_atom": 104, "magnetic_order": "none"}, "notes_on_the_results": {"notes": ["By Löwdin's projections, Ru's d orbitals hold 7.69 electrons, and dxy + dx²−y² − (dxz + dyz)/2 − dz² is +0.10, with z along the axis of Vzz. These counts move charge from anions to cations, so they compare only between sites with like neighbours, and to about 0.03 electron. A positive imbalance makes Vzz more positive, but uneven p orbitals, which aren't counted, often outweigh it."]}, "run_times": {"this_property": ["r²SCAN single point with electric field gradients (4 atoms, 15,552 k-points): 21 s on 16 vCPUs (Intel Xeon).", "r²SCAN single point with electric field gradients (4 atoms, 6,084 k-points): 51 s on 4 vCPUs (Intel Xeon).", "r²SCAN single point (4 atoms, 3,328 k-points): 41 s on 4 vCPUs (Intel Xeon).", "Together these used 12 vCPU-minutes."]}}